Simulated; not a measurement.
{"formula": "PuSbOSe2", "space_group": "P4/nmm", "property": "electric field gradients and quadrupole couplings", "method": {"name": "r²SCAN+rVV10", "program": "dft", "known_error": "In our tests on 74 crystals, none a known magnet or with a U, 83 quadrupole couplings lay typically 10% from the measured ones, but small ones can be far off, and in four salts with nearly degenerate d orbitals Fe's Mössbauer splittings were mostly 1.6 to 3 times too large."}, "notes": ["Spin–orbit coupling is left out, which can move the gradients at and beside Pu and Sb. In our tests it moved some heavy elements' by next to nothing, and Bi's in Bi₂Se₃ by over half.", "The gradients are those of the magnetic state, whose order, uneven filling of the orbitals or slight distortion can give a site a gradient or an asymmetry that the structure's symmetry forbids.", "The remaining notes are on the crystal's structure and ground state.", "A partly filled 5f shell has several states in r²SCAN, and a calculation can end in one that is up to 0.1 eV per atom above the lowest, with another gap and another ranking of the magnetic orders.", "r²SCAN puts the filled 5f levels of plutonium too high and the empty ones too low, which can close a gap, and then makes its magnetic order unreliable.", "r²SCAN+rVV10 can give a metal moments that are too large, or that the real one lacks, and can choose the wrong order."], "caution": "Some of these results are doubtful; see the notes after them.", "structure": {"origin_choice": 2, "cell": {"a": 4.009, "c": 13.883}, "sites": [["Pu", "2c", 0.25, 0.25, 0.0876], ["Sb", "2c", 0.25, 0.25, 0.6253], ["O", "2a", 0.75, 0.25, 0], ["Se", "2c", 0.25, 0.25, 0.3854], ["Se", "2c", 0.25, 0.25, 0.8129]], "relaxed_in": "r²SCAN+rVV10", "starting_structure": "a calculated one from the Alexandria database"}, "values": {"sites": null}, "ground_state": {"method": "r²SCAN+rVV10", "program": "dft", "energy_above_hull_meV_per_atom": 6, "magnetic_order": "ferromagnetic", "kind_of_order_is_decided_in_this_method": false}, "notes_on_the_results": {"notes": ["The gradients are for atoms at rest. Vzz is the tensor's principal value of largest size, in 10²¹ V/m², and η its asymmetry. C_Q is the size of eQVzz/h, for ¹²¹Sb, which has spin 5/2 and Q = −543 mb (Stone, IAEA, INDC(NDS)-0833, 2021). A site's number counts its element's sites in the structure's order. None is given as a value, since a gradient at Sb didn't settle.", "The gradient at Sb didn't settle, since its Vzz of about −1.82 changes by 0.70 on a coarser mesh of k-points.", "Vzz at other sites: Pu −22.9 (with η = 0.80, so of unsure sign), O −0.81 to +0.91, Se1 −30.1, Se2 +23.0. Vzz at Pu is unsure, since the f shell may be partly filled, and this calculation can't be relied on for which of its orbitals are filled.", "At another element's site that isn't called unsure, a coarser mesh of k-points may change the gradient by up to a quarter, or by 0.04 × 10²¹ V/m² where it is small.", "The remaining notes are on the crystal's structure and ground state.", "The ground state's moments on plutonium are the spins alone, without the orbital moments that spin–orbit coupling brings. The real moments on plutonium, and their order, may be quite different, or they may vanish.", "The magnetic order is undecided, since an order that lay near or below parallel spins in rougher runs has no final run on this structure."]}, "run_times": {"this_property": ["r²SCAN+rVV10 single point with electric field gradients, 2 runs (40 atoms, spin-polarised): 7.2 min (72 k-points) and 14 min (120 k-points) on 16 vCPUs (Intel Xeon)."]}}